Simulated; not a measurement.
{"formula": "C18H12BeN2O2S2", "space_group": "Aea2", "property": "spin–orbit splittings at the band edges", "method": {"name": "r²SCAN with spin–orbit coupling", "program": "dft", "known_error": "In our tests on 11 semiconductors with no atom heavier than tellurium, r²SCAN's split-off energies were typically 5% under the measured ones (in Carrier and Wei, arXiv:cond-mat/0403409), while its gaps are usually too narrow, and its spin splittings have had only one test against measurement (Sakano et al., arXiv:1205.3005)."}, "notes": ["The bands, and so the gap, were made self-consistent with spin–orbit coupling, with no atom moved.", "Coordinates of k are in the reciprocal axes of the conventional cell.", "The remaining notes are on the crystal's structure and ground state.", "In a crystal of molecules, the gap in r²SCAN+rVV10 was typically 35 to 45% narrower than by G₀W₀ in our tests."], "values": {"r²SCAN_gap_without_the_coupling_eV": 2.45, "r²SCAN_gap_with_the_coupling_eV": 2.45, "valence_top_at": "zone-boundary point k = (0, 1, 0)", "conduction_bottom_at": "Γ", "valence_spin_splitting_meV": 0, "valence_spin_splitting_coefficient_α_eV_Å": "under 0.05", "conduction_spin_splitting_meV": 0, "conduction_spin_splitting_coefficient_α_eV_Å": "under 0.05"}, "structure": {"cell": {"a": 10.049, "b": 13.873, "c": 11.163}, "sites": [["N", "8b", 0.1303, 0.042, 0.0019], ["H", "8b", 0.0604, 0.1018, 0.2219], ["H", "8b", 0.1425, 0.2701, 0.2188], ["H", "8b", 0.1374, 0.4418, 0.8461], ["H", "8b", 0.1181, 0.0092, 0.6927], ["H", "8b", 0.1743, 0.4167, 0.603], ["H", "8b", 0.248, 0.3167, 0.965], ["Be", "4a", 0, 0, 0.9164], ["C", "8b", 0.0027, 0.1771, 0.8421], ["C", "8b", 0.0102, 0.1565, 0.2746], ["C", "8b", 0.0571, 0.2501, 0.2726], ["C", "8b", 0.1001, 0.3685, 0.8445], ["C", "8b", 0.1148, 0.2028, 0.9135], ["C", "8b", 0.1614, 0.2981, 0.9121], ["C", "8b", 0.1775, 0.131, 0.9872], ["C", "8b", 0.1889, 0.0362, 0.6281], ["C", "8b", 0.2047, 0.4893, 0.581], ["O", "8b", 0.0454, 0.4106, 0.3388], ["S", "8b", 0.1801, 0.1507, 0.5706]], "relaxed_in": "r²SCAN+rVV10", "starting_structure": "a measured one from the Crystallography Open Database"}, "ground_state": {"method": "r²SCAN+rVV10", "program": "dft", "energy_above_hull_meV_per_atom": 217, "magnetic_order": "none"}, "notes_on_the_results": {"notes": ["Without the coupling, neither edge is a threefold level that lies clear of the other bands, so no split-off energy is given.", "Spins at the valence edge: the band's two branches lie within 1 meV of each other. Near the zone-boundary point k = (0, 1, 0) they have no splitting that is linear in k, or one with a coefficient under 0.05 eV Å.", "Spins at the conduction edge: the band's two branches lie within 1 meV of each other. Near Γ they have no splitting that is linear in k, or one with a coefficient under 0.05 eV Å."]}, "run_times": {"this_property": ["r²SCAN single point, 2 runs (74 atoms): 14 s (16 k-points) and 35 s (60 k-points) on 16 vCPUs (Intel Xeon).", "r²SCAN single point with band energies, 2 runs (74 atoms, 16 k-points): 34 s (bands at 16 k-points) and 57 s (bands at 36 k-points) on 16 vCPUs (Intel Xeon).", "r²SCAN+SOC single point with band energies (74 atoms, 16 k-points, with a search for the band edges over many further k-points): 5.0 min on 16 vCPUs (Intel Xeon).", "Together these used 2.0 vCPU-hours."]}}